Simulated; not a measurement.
{"formula": "TlYZnS3", "space_group": "Cmcm", "property": "effective masses", "method": {"name": "r²SCAN without spin–orbit coupling or phonons, as the bare bands' conductivity masses, averaged over each edge's carriers at 300 K", "program": "The DFT code and BoltzTraP2 26.3.1", "known_error": "Without spin–orbit coupling, masses in compounds of Tl, Pb, Bi, Po or At can be far off, and in our tests on two lead chalcogenides were about four times the measured ones or more."}, "notes": ["A carrier's mass is the harmonic mean over directions.", "The distance to the next band is the least at one k-point, among the states within 0.1 eV of the edge.", "Spin–orbit coupling on its heavy atoms can change the masses markedly.", "Coordinates of k are in the reciprocal axes of the conventional cell.", "The remaining notes are on the crystal's structure and ground state.", "The gap in r²SCAN is typically 20 to 30% too narrow, by our tests.", "With spin–orbit coupling a gap in r²SCAN is usually too narrow, so it needn't be nearer the real one than the gap without."], "structure": {"cell": {"a": 3.965, "b": 14.213, "c": 10.562}, "sites": [["Tl", "4c", 0, 0.2535, 0.25], ["Y", "4a", 0, 0, 0], ["Zn", "4c", 0, 0.5385, 0.25], ["S", "4c", 0, 0.9406, 0.25], ["S", "8f", 0, 0.3762, 0.5649]], "relaxed_in": "r²SCAN", "starting_structure": "a calculated one from the Open Quantum Materials Database"}, "values": {"electron_mass_mₑ": 0.82, "electron_masses_by_direction_mₑ": {"along a": 0.58, "along b": 1.0, "along c": 1.1}, "electron_density_of_states_mass_mₑ": 2.3, "effective_density_of_conduction_states_at_300_K_per_cm3": 9e+19, "conduction_bottom_at": "near k = (0.5, 0.5, 0.42)", "distance_to_the_next_conduction_band_eV": 0.0, "hole_mass_mₑ": 0.96, "hole_masses_by_direction_mₑ": {"along c": 0.69, "along a": 0.91, "along b": 1.8}, "hole_density_of_states_mass_mₑ": 1.2, "effective_density_of_valence_states_at_300_K_per_cm3": 3.2e+19, "valence_top_at": "zone-boundary point k = (0, 1, 0)", "distance_to_the_next_valence_band_eV": 0.41}, "ground_state": {"method": "r²SCAN", "program": "dft", "energy_above_hull_meV_per_atom": 47, "magnetic_order": "none"}, "run_times": {"this_property": ["r²SCAN single point with band energies, 2 runs (12 atoms, 48 k-points): 16 s (bands at 1 k-point) and 19 s (bands at 48 k-points) on 4 vCPUs (Intel Xeon).", "r²SCAN single point with band energies, 5 runs (12 atoms, 48 k-points): from 11 s (bands at 252 k-points) to 38 s (bands at 320 k-points) on 16 vCPUs (Intel Xeon), summing to 1.8 min.", "BoltzTraP2, band interpolation and Boltzmann transport (12 atoms, 6 bands, 762 irreducible k-points): 15 s on 4 vCPUs (AMD EPYC).", "Together these used 32 vCPU-minutes."]}}